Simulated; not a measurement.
{"formula": "SrMgPt2Sn", "space_group": "I-4m2", "property": "plasma frequency and Fermi velocity", "method": {"name": "r²SCAN", "program": "The DFT code and BoltzTraP2 26.3.1", "known_error": "In our tests on 28 metals, its plasma frequencies missed the measured ones by 13% in the median and were mostly too high, most of all in the magnets Fe and FeSn, at 1.7 and 2.6 times the measured."}, "notes": ["BoltzTraP2 interpolated the bands from 180 irreducible k-points. The sums over the Fermi surface are at 300 K, without spin–orbit coupling. The plasma frequency is Drude's, unscreened. All electrons are taken to have one mean free path λ, which isn't calculated. Correlations that make electrons heavier are left out."], "structure": {"cell": {"a": 4.36, "c": 11.678}, "sites": [["Sr", "2a", 0, 0, 0], ["Mg", "2c", 0, 0.5, 0.25], ["Pt", "4e", 0, 0, 0.3867], ["Sn", "2d", 0, 0.5, 0.75]], "relaxed_in": "r²SCAN", "starting_structure": "a calculated one from the Alexandria database"}, "values": {"plasma_frequency_eV": 5.14, "rms_fermi_velocity_1e5_m_per_s": 7.21, "resistivity_times_mean_free_path_1e-16_ohm_m2": 13.8, "lowest_plasma_frequency_eV": 4.67, "highest_plasma_frequency_eV": 5.36, "resistivity_times_mean_free_path_along_best_axis_1e-16_ohm_m2": 12.3, "resistivity_times_mean_free_path_along_worst_axis_1e-16_ohm_m2": 18.7}, "ground_state": {"method": "r²SCAN", "program": "dft", "energy_above_hull_meV_per_atom": 48, "magnetic_order": "none"}, "notes_on_the_results": {"notes": ["The plasma frequency is 5.36 eV in the ab plane and 4.67 along c, with a root mean square of 5.14. On their own k-mesh, these sums have 0.43 states per eV and atom at the Fermi level.", "The resistivity times λ is 12.3 × 10⁻¹⁶ Ω m² in the ab plane and 18.7 along c, with a harmonic mean of 13.8."]}, "run_times": {"this_property": ["r²SCAN single point with band energies, 3 runs (5 atoms, 400 k-points): from 16 s (bands at 87 k-points) to 35 s (bands at 320 k-points) on 4 vCPUs (AMD EPYC), summing to 73 s.", "BoltzTraP2, band interpolation and Boltzmann transport, 2 runs (5 atoms, 5 bands): 10 s (87 irreducible k-points) and 10 s (180 irreducible k-points) on 4 vCPUs (AMD EPYC).", "Together these used 6.2 vCPU-minutes."]}}